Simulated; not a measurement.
{"formula": "Ba2NdRuO6", "space_group": "C2/m", "property": "phonon spectrum", "method": {"name": "harmonic phonons by finite displacements in r²SCAN", "program": "Our DFT code for the forces and phonopy 4.13 for the interpolation, with our own scripts for the force constants and sums", "known_error": "In our tests of r²SCAN on magnetic insulators, mostly with a U, the highest optical frequency at Γ, without any longitudinal shift, was typically 1% from the measured one and at worst 35% (17 crystals), and the entropy, which lacks the spins' part, up to 22% too low (4)."}, "notes": ["The force constants are from frozen waves at 8 distinct wavevectors, on a superlattice that is at least 11 Å across.", "Its magnetic state has less symmetry than its space group, as has any distortion that comes with it, which can split modes, and where it makes two kinds of one named point, the softer is listed.", "The LO–TO splitting is from Born charges and ε∞ found by perturbation theory in our DFT code with PBEsol+U, on the crystal as relaxed in PBEsol+U, with a U of 3.5 eV on Ru, so the longitudinal modes and the highest frequency are less sure than the rest.", "The sums over the modes are given whether or not the crystal survives to each temperature, and leave out anharmonicity, thermal expansion and the spins' part.", "The sums also lack the part of the 4f electrons that are held in the core.", "An instability between the calculated wavevectors could be missed, as could a weak one to a uniform strain.", "The Debye temperature is that of a Debye spectrum with the same mean frequency, and can lie far from the usual one, which rests on the sound waves.", "The dispersion's lines are in the reciprocal axes of the conventional cell, and run from Γ up to the wave that doubles the primitive cell. A point with * is interpolated, which is least sure for the lowest branches, and can make a real mode imaginary. At ζ = 0 the longitudinal modes have their shift for that direction. The moments make some equivalent directions unlike. Each line is only one of those, and its indices don't say which.", "Wavevectors q are in the reciprocal axes of the conventional cell.", "Our tests of these vibrations against measurement had no crystal with a partly filled 4f shell in the core.", "The remaining notes are on the crystal's structure and ground state.", "Nd is calculated as trivalent, with its 4f electrons held in the core, so their moment and levels are left out. Its PAW file is pslibrary's, regenerated with an added f projector that was set by agreement with VASP.", "r²SCAN can choose the wrong magnetic order, or give one to a crystal that really has none."], "caution": "The crystal's structure or ground state is in some doubt; see the notes after the results.", "structure": {"cell": {"a": 10.4, "b": 5.999, "c": 6.043, "beta": 125.31}, "sites": [["Ba", "4i", 0.2487, 0, 0.7468], ["Nd", "2a", 0, 0, 0], ["Ru", "2d", 0, 0.5, 0.5], ["O", "4i", 0.2716, 0, 0.228], ["O", "8j", 0.0227, 0.2699, 0.2951]], "relaxed_in": "r²SCAN", "starting_structure": "a calculated one from the Materials Project"}, "values": {"has_imaginary_modes": false, "highest_frequency_cm-1": 763, "optical_frequencies_at_gamma_cm-1": [45, 50, 96, 96, 99, 100, 103, 111, 128, 183, 184, 189, 236, 242, 263, 342, 343, 347, 350, 355, 360, 510, 512, 519, 556, 561, 758], "frequencies_at_zone_boundary_cm-1": {"q = (1, 0, 0)": [46, 64, 65, 76, 81, 100, 108, 111, 120, 121, 176, 184, 193, 196, 199, 251, 266, 272, 313, 327, 359, 368, 397, 411, 507, 511, 524, 566, 679, 738], "q = (0, 0, 1/2)": [55, 70, 76, 78, 80, 88, 104, 133, 138, 143, 152, 172, 173, 182, 195, 222, 276, 286, 327, 338, 347, 349, 390, 412, 538, 541, 551, 553, 726, 730], "q = (1, 0, 1/2)": [63, 69, 75, 79, 84, 85, 98, 128, 145, 149, 151, 171, 173, 182, 194, 222, 273, 287, 333, 336, 347, 352, 388, 411, 537, 542, 551, 553, 725, 730], "q = (1/2, 1/2, 0)": [63, 72, 79, 80, 83, 89, 117, 130, 142, 145, 153, 171, 173, 181, 191, 241, 272, 279, 331, 341, 350, 353, 382, 404, 538, 544, 550, 554, 724, 730], "q = (1/2, 1/2, 1/2)": [65, 65, 68, 73, 74, 90, 108, 110, 121, 134, 185, 188, 188, 189, 196, 253, 259, 274, 317, 320, 361, 364, 396, 413, 506, 510, 523, 566, 681, 736]}, "dispersion_cm-1": {"(ζ, 0, 0)": {"ζ = 0": [0, 0, 0, 45, 50, 96, 97, 99, 100, 111, 119, 128, 184, 189, 236, 238, 242, 265, 341, 347, 350, 355, 360, 379, 512, 519, 556, 561, 671, 758], "ζ = 1/2*": [31, 55, 74, 83, 88, 91, 100, 113, 117, 120, 139, 167, 194, 196, 202, 245, 257, 267, 326, 334, 360, 368, 376, 398, 526, 533, 552, 582, 697, 760], "ζ = 1": [46, 64, 65, 76, 81, 100, 108, 111, 120, 121, 176, 184, 193, 196, 199, 251, 266, 272, 313, 327, 359, 368, 397, 411, 507, 511, 524, 566, 679, 738]}, "(0, ζ, 0)": {"ζ = 0": [0, 0, 0, 45, 50, 96, 97, 99, 103, 111, 119, 128, 183, 189, 231, 238, 247, 263, 343, 347, 350, 355, 360, 375, 510, 519, 556, 561, 669, 758], "ζ = 1/2*": [55, 69, 78, 83, 89, 96, 104, 124, 135, 143, 145, 159, 167, 186, 192, 256, 261, 273, 328, 341, 348, 349, 394, 399, 503, 528, 538, 542, 696, 729], "ζ = 1": [46, 64, 65, 76, 81, 100, 108, 111, 120, 121, 176, 184, 193, 196, 199, 251, 266, 272, 313, 327, 359, 368, 397, 411, 507, 511, 524, 566, 679, 738]}, "(0, 0, ζ)": {"ζ = 0": [0, 0, 0, 45, 50, 96, 97, 99, 100, 104, 123, 128, 183, 185, 236, 242, 243, 264, 342, 345, 350, 355, 360, 384, 512, 514, 556, 561, 672, 758], "ζ = 1/4*": [47, 49, 74, 78, 85, 88, 94, 103, 116, 120, 122, 146, 181, 184, 230, 231, 258, 273, 333, 340, 350, 354, 375, 399, 518, 523, 557, 564, 688, 755], "ζ = 1/2": [55, 70, 76, 78, 80, 88, 104, 133, 138, 143, 152, 172, 173, 182, 195, 222, 276, 286, 327, 338, 347, 349, 390, 412, 538, 541, 551, 553, 726, 730]}}, "density_of_states": {"bin_width_cm-1": 40, "percent_of_modes": [0, 12, 13, 11, 11, 3, 8, 1, 12, 4, 4, 0, 3, 9, 2, 0, 0, 3, 3, 0]}, "mean_frequency_cm-1": 279, "mean_frequency_by_element_cm-1": {"Ba": 89, "Nd": 155, "Ru": 266, "O": 364}, "debye_temperature_of_the_mean_frequency_K": 534, "widest_gap_cm-1": 88, "branch_groups": [{"branches": 18, "range_cm-1": [0, 289], "kinetic_energy_percent": {"O": 42, "Ba": 33, "Nd": 16}}, {"branches": 6, "range_cm-1": [313, 415], "kinetic_energy_percent": {"O": 80, "Ru": 19}}, {"branches": 4, "range_cm-1": [503, 582], "kinetic_energy_percent": {"O": 95}}, {"branches": 2, "range_cm-1": [669, 763], "kinetic_energy_percent": {"O": 96}}], "zero_point_energy_meV_per_atom": 51.8, "vibrational_free_energy_meV_per_atom": {"50 K": 51, "100 K": 48, "200 K": 34, "298 K": 11, "600 K": -99, "1000 K": -301}, "vibrational_entropy_J_per_K_mol_atoms": {"50 K": 2.8, "100 K": 8.6, "200 K": 18.7, "298 K": 26.4, "600 K": 42.1, "1000 K": 54.5}, "isochoric_heat_capacity_J_per_K_mol_atoms": {"50 K": 5.5, "100 K": 11.3, "200 K": 17.8, "298 K": 20.8, "600 K": 23.7, "1000 K": 24.5}, "isochoric_specific_heat_at_298_K_J_per_g_K": 0.337, "mean_on_site_force_constant_N_per_m": {"Ba": 78, "Nd": 244, "Ru": 538, "O": 158}, "rms_displacement_along_one_axis_at_298_K_Å": {"Ba": 0.095, "Nd": 0.065, "Ru": 0.056, "O": 0.108}, "rms_displacement_along_one_axis_at_0_K_Å": {"Ba": 0.039, "Nd": 0.03, "Ru": 0.029, "O": 0.064}, "rms_displacement_by_axis_at_298_K_Å": {"Ba": {"a": 0.094, "b": 0.097, "c": 0.093}, "Nd": {"a": 0.066, "b": 0.064, "c": 0.064}, "Ru": {"a": 0.057, "b": 0.055, "c": 0.055}, "O": {"a": 0.107, "b": 0.112, "c": 0.105}}}, "ground_state": {"method": "r²SCAN", "program": "our DFT code", "energy_above_hull_meV_per_atom": 0, "magnetic_order_without_4f_moments": "antiferromagnetic"}, "notes_on_the_results": {"notes": ["The optical frequencies at Γ are without the shift of the longitudinal modes, which takes none above the highest.", "The zone's boundary is listed only where a wave doubles the cell. The softest mode there has 58% of its kinetic energy on Ba and 42% on O. O moves furthest.", "The forces are those of its calculated antiferromagnetic order at 0 K.", "The remaining notes are on the crystal's structure and ground state.", "Without a U, the gap in r²SCAN of a compound with moments on an open d shell can be several times too narrow.", "The ground state leaves out spin–orbit coupling, which is strong on Ru, and can change or remove the moments, and with them the order and any gap."]}, "run_times": {"this_property": ["Our DFT code, r²SCAN single point, 151 runs (spin-polarised): from 24 s (20 atoms, 96 k-points) to 2.2 min (40 atoms, 48 k-points) on 16 vCPUs, summing to 2.6 h.", "Our DFT code, PBEsol+U single point (20 atoms, 36 k-points, spin-polarised): 35 s on 4 vCPUs (AMD EPYC).", "Our DFT code, PBEsol+U single point (20 atoms, 140 k-points, spin-polarised): 41 s on 16 vCPUs (AMD EPYC).", "Our DFT code, PBEsol+U relaxation (20 atoms, 36 k-points, spin-polarised, 10 steps): 72 s on 16 vCPUs (AMD EPYC).", "Our DFT code, PBEsol+U single point with band energies, 2 runs (20 atoms, 140 k-points, spin-polarised): 24 s (bands at 30 k-points) and 51 s (bands at 131 k-points) on 16 vCPUs (AMD EPYC).", "Our DFT code, PBEsol+U DFPT permittivity and Born charges with their ground state (20 atoms, 72 k-points, 480-point k-mesh for the field's response in a reduced basis, spin-polarised): 8.4 min on 32 vCPUs (Intel Xeon).", "phonopy, phonon spectrum and thermal properties from given force constants (10 atoms): 6 s on 4 vCPUs (AMD EPYC).", "phonopy, phonon density of states from given force constants (10 atoms): 4 s on 4 vCPUs (AMD EPYC).", "phonopy, phonon dispersion from given force constants (10 atoms): 2 s on 4 vCPUs (AMD EPYC).", "Together these used 46 vCPU-hours."]}}